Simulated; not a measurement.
{"property": "how strain changes a hop's barrier", "host": "zinc-blende GaSb", "formula": "GaSb", "defect": "Fe on a site of Ga paired with a vacancy of Ga", "symbol": "Fe_Ga–v_Ga", "method": "Plane-wave PAW DFT, in a supercell of 256 sites with one k-point away from Γ, Gaussian smearing of 0.01 eV and no symmetry, at 0 K and without vibrations, dispersion or spin–orbit coupling. The starts are the lowest form and the highest saddle of the lowest path for long-range travel that a search with elastic bands had found in r²SCAN, without strain and with an older build. That path keeps the vacancy within 6.0 Å of the guest. r²SCAN relaxed the atoms to 0.005 eV/Å without strain, and to 0.01 at each strain of the series. The saddle, to twice those forces, came from a minimum-mode search that tested its curvature and order once but not its ends, and was mostly followed by relaxations across that mode and our own Newton steps along it. HSE06 and PBEsol each moved the atoms again, without strain. Each method has its own lattice and elastic constants, and its cutoff's middle is 570 eV in r²SCAN, 390 eV in HSE06 and 390 eV in PBEsol. Each relaxed cell was searched for lower electronic states, with an open shell's net spin held. A strained one starts from the unstrained structure and magnetic order, so another form may come lower under strain. Dipoles come from the stress less the perfect supercell's, averaged over the defect's own symmetry. Charged formation energies have Kumagai and Oba's correction, with r²SCAN's static permittivity and its slope in the strain. Their dipoles take the band edge's own slope, in place of the program's estimated offset. A barrier is a plain difference of energies.", "known_error": "This kind missed its check against measurements. The main methods missed five measured migration volumes, all small, by 93% of their mean size on average. Only one was in a host with a gap, germanium, where r²SCAN has the right sign but over twice the size. No saddle's anisotropy was checked. A migration volume can depend on the supercell's size, mostly in oxides and Ge. In r²SCAN a larger supercell changed 13 of 77 migration volumes by over 10% and 0.5 Å³, with a median of 19% among those. Ten of them were among the 32 in oxides, and two among the five in Ge.", "definitions": "Strain and stress are positive in tension. The conventional cell's a lies along x and its b in the plane of x and y, and tensors are listed as xx, yy, zz, yz, xz and xy. The elastic dipole is minus the formation energy's slope in the strain, with the atoms' chemical potentials fixed. The relaxation volume is that energy's slope in the pressure, where 1 Å³ is 6.24 meV/GPa. It's the crystal's change of volume at a fixed number of sites. An atom's listed neighbours are only its nearest, and may leave out bonds that are over about a tenth longer. So these volumes and the series leave out the new site that a vacancy's atom may take elsewhere, which its formation volume and enthalpy would include. A charged defect's values depend on where its electrons go, and have the Fermi level tied to the valence band's top unless they name the conduction band. Where a strain splits either edge, dipoles and slopes take its mean. The barrier is the saddle's energy over the lowest form's, which needn't lie beside it, and leaves out the defect's formation. The migration dipole is the saddle's less the mean over the lowest form's orientations, and a positive migration volume means that pressure raises the barrier. Under biaxial strain the crystal is a film on the named plane with a free face, and under uniaxial stress a bar along the named direction with free sides, both by linear elasticity. Slopes are for the printed orientation under each equivalent plane or direction. The series takes at each sign the one that lowers the energy most, as if the defect could turn, and does so for the form and the saddle separately, so it gives the easiest copy of this hop, which needn't be enough for long-range travel. The barrier's slopes hold only while a strain splits the lowest form's orientations by less than kT.", "notes": ["Another saddle on the path lay within 0.15 eV of this one, and could become the highest under strain.", "Another form lay within 0.15 eV of the lowest, and could fall below it under strain.", "This charge needn't be the stable one at a given Fermi level."], "host_crystal": {"space_group": "F-43m", "a_b_c_Å": {"r²SCAN": [6.132, 6.132, 6.132], "HSE06": [6.141, 6.141, 6.141], "PBEsol": [6.111, 6.111, 6.111]}, "volume_per_atom_Å3": {"r²SCAN": 28.82, "HSE06": 28.94, "PBEsol": 28.53}, "bulk_modulus_GPa": {"r²SCAN": 54, "HSE06": 54, "PBEsol": 48}, "elastic_constants_in_r²SCAN_GPa": {"C11": 87, "C12": 37, "C44": 44}, "band_gap_eV": {"r²SCAN": 0.42, "HSE06": 0.73}, "gap_under_pressure_meV_per_GPa": {"r²SCAN": 141.1, "HSE06": 153.1}}, "lowest_form": {"charge": -3, "net_spin_μB": 5, "structure_in_r²SCAN": {"point_group_within_0.04_Å": "m", "in_words": "One Fe has 4 Sb at 2.60 to 2.64 Å, and lies on a site of Ga, which in the perfect crystal has 4 neighbours at a mean 2.65 Å. A site of Ga, which in the perfect crystal has 4 neighbours at a mean 2.65 Å, is empty, with 4 Sb at 2.30 to 2.44 Å from its middle. The host's other largest moves are Sb by 0.36 Å, Sb by 0.33 Å and Sb by 0.33 Å. The largest moments, in μB, are 3.53 on Fe, 0.26 on Sb, 0.10 on Sb and 0.10 on Sb.", "nearest_atoms_Å": ["Fe -0.02 -1.50 -1.50", "Sb -1.33 2.82 2.82", "Sb 1.37 2.85 0.16", "Sb 1.37 0.16 2.85", "Sb -1.34 0.08 0.08", "Sb 1.53 -0.02 -3.02", "Sb 1.53 -3.02 -0.02", "Sb -1.50 -3.05 -3.05"]}, "Bader_charges_and_volumes_in_r²SCAN": "Fe +0.52 e and 18.2 Å³; the perfect host's Ga +0.38 e and 20.9 Å³; the perfect host's Sb -0.38 e and 36.8 Å³", "elastic_dipole_eV": {"r²SCAN": [-7.1, -7.6, -7.6, -1.2, 0.2, 0.2], "HSE06": [-5.8, -7.2, -7.2, -3.0, -0.5, -0.5]}, "relaxation_volume_Å3": {"r²SCAN": -22.1, "HSE06": -20.1}, "relaxation_volume_with_the_Fermi_level_at_the_conduction_band_Å3": {"r²SCAN": -90.0, "HSE06": -93.7}}, "saddle": {"charge": -3, "net_spin_μB": 5, "structure_in_r²SCAN": {"point_group_within_0.04_Å": "1", "in_words": "One Fe has 4 Sb at 2.52 to 2.61 Å, and lies 0.15 Å from a site of Ga, which in the perfect crystal has 4 neighbours at a mean 2.65 Å. One Ga lies between the sites, with 1 Sb at 2.59 Å and 4 Sb at 2.94 to 3.01 Å. A site of Ga, which in the perfect crystal has 4 neighbours at a mean 2.65 Å, is empty, with 1 Sb at 2.27 Å, 2 Sb at 2.50 to 2.51 Å and 1 Sb at 3.21 Å from its middle. A site of Ga, which in the perfect crystal has 4 neighbours at a mean 2.65 Å, is empty, with 1 Sb at 2.25 Å and 3 Sb at 2.53 to 2.68 Å from its middle. The host's other largest moves are Sb by 0.58 Å, Sb by 0.41 Å and Sb by 0.39 Å. The largest moments, in μB, are 3.41 on Fe and 0.34 on Sb.", "nearest_atoms_Å": ["Fe 1.20 -2.52 -1.22", "Ga -0.38 1.24 0.44", "Sb 2.40 -0.71 3.20", "Sb -3.23 -0.70 -2.44", "Sb -0.39 2.11 -2.44", "Sb -3.24 2.11 0.41", "Sb -0.09 -1.33 0.58", "Sb 2.43 2.14 0.36", "Sb -0.44 2.15 3.24", "Sb -0.43 -3.95 -2.68", "Sb 2.65 -0.91 -2.67", "Sb 2.66 -3.96 0.39"]}, "Bader_charges_and_volumes_in_r²SCAN": "Fe +0.50 e and 17.8 Å³; Ga +0.43 e and 20.2 Å³", "elastic_dipole_eV": {"r²SCAN": [-10.4, -3.4, -10.1, -0.4, -3.4, 0.4], "HSE06": [-10.5, -1.2, -9.5, -0.5, -4.5, 0.2]}, "relaxation_volume_Å3": {"r²SCAN": -23.8, "HSE06": -21.1}, "relaxation_volume_with_the_Fermi_level_at_the_conduction_band_Å3": {"r²SCAN": -91.6, "HSE06": -94.7}}, "hop": {"largest_moves_between_its_ends": "Ga by (2.9, 0.0, 2.9) Å", "barrier_eV": {"r²SCAN": 1.57, "HSE06": 1.56, "PBEsol": 1.23}, "migration_dipole_eV": {"r²SCAN": [-3.0, 4.0, -2.7, -0.4, -3.4, 0.4], "HSE06": [-3.8, 5.5, -2.8, -0.5, -4.5, 0.2], "PBEsol": [-2.4, 3.2, -2.8, -0.8, -5.4, 0.0]}, "migration_volume_Å3": {"r²SCAN": -1.7, "HSE06": -1.0, "PBEsol": -2.2}, "slopes_of_the_barrier": {"meV_per_%_of_biaxial_strain": {"(0 0 1)": {"r²SCAN": -33, "HSE06": -41, "PBEsol": -34}, "(0 1 0)": {"r²SCAN": 91, "HSE06": 112, "PBEsol": 82}, "(1 0 0)": {"r²SCAN": -39, "HSE06": -59, "PBEsol": -26}}, "meV_per_%_of_strain_under_uniaxial_stress": {"[1 1 0]": {"r²SCAN": -20, "HSE06": -21, "PBEsol": -17}, "[1 -1 0]": {"r²SCAN": -12, "HSE06": -18, "PBEsol": -16}, "[1 0 -1]": {"r²SCAN": 10, "HSE06": 8, "PBEsol": -17}, "[0 1 1]": {"r²SCAN": -15, "HSE06": -24, "PBEsol": -4}, "[0 1 -1]": {"r²SCAN": -23, "HSE06": -34, "PBEsol": -21}, "[1 0 1]": {"r²SCAN": 79, "HSE06": 101, "PBEsol": 95}}}, "classical_rates_with_an_assumed_prefactor_of_1e13_per_s": {"at_400_°C": {"log10_of_hops_per_s": {"r²SCAN": 1.3, "HSE06": 1.3, "PBEsol": 3.8}, "factor_at_1_GPa_of_pressure": {"r²SCAN": 1.2, "HSE06": 1.1, "PBEsol": 1.3}, "range_of_the_methods_in_decades": 2.5}}}, "agreement_of_the_methods": "Each of the defect's volumes and slopes has 2 to 3 methods. Of the 14 that aren't close to zero, they differ on the sign of 1 (the uniaxial slope for the barrier on [1 0 -1]), and their range is a median 25% of the largest size.", "series_in_r²SCAN": {"hydrostatic_pressure": {"volume_change_%": [-1.5, 0.0, 1.5], "pressure_GPa": [0.83, 0.0, -0.77], "lowest_form": {"mean_distance_from_Fe_to_its_4_nearest_Sb_Å": [2.613, 2.624, 2.635], "mean_distance_from_an_empty_site_of_Ga_to_its_neighbours_Å": [2.311, 2.349, 2.387]}, "saddle": {"mean_distance_from_Fe_to_its_4_nearest_Sb_Å": [2.574, 2.586, 2.599], "mean_distance_from_an_empty_site_of_Ga_to_its_neighbours_less_any_that_has_left_its_site_Å": [2.532, 2.561, 2.589]}, "barrier_eV": [1.555, 1.565, 1.572]}, "biaxial_strain_on_(0 0 1)_unless_another_is_named": {"strain_%": [-2.0, -1.0, 0.0, 1.0, 2.0], "stress_GPa": [-1.99, -0.96, 0.0, 0.89, 1.71], "volume_change_per_unit_strain": 1.15, "lowest_form": {"plane": ["(1 0 0)", "(1 0 0)", null, "(0 0 1)", "(0 0 1)"], "mean_distance_from_Fe_to_its_4_nearest_Sb_Å": [2.611, 2.617, 2.624, 2.634, 2.643], "mean_distance_from_an_empty_site_of_Ga_to_its_neighbours_Å": [2.294, 2.321, 2.349, 2.379, 2.412]}, "saddle": {"plane": ["(0 1 0)", "(0 1 0)", null, "(1 0 0)", "(1 0 0)"], "mean_distance_from_Fe_to_its_4_nearest_Sb_Å": [2.569, 2.578, 2.586, 2.599, 2.612], "mean_distance_from_an_empty_site_of_Ga_to_its_neighbours_less_any_that_has_left_its_site_Å": [2.518, 2.539, 2.561, 2.582, 2.605]}, "barrier_eV": [1.378, 1.476, 1.565, 1.518, 1.447]}, "uniaxial_stress_along_[1 1 0]_unless_another_is_named": {"strain_%": [-1.0, 0.0, 1.0], "stress_GPa": [-0.92, 0.0, 0.87], "volume_change_per_unit_strain": 0.56, "lowest_form": {"direction": ["[0 1 1]", null, "[0 1 -1]"], "mean_distance_from_Fe_to_its_4_nearest_Sb_Å": [2.622, 2.624, 2.629], "mean_distance_from_an_empty_site_of_Ga_to_its_neighbours_Å": [2.335, 2.349, 2.363]}, "saddle": {"direction": ["[1 0 1]", null, "[0 1 -1]"], "mean_distance_from_Fe_to_its_4_nearest_Sb_Å": [2.582, 2.586, 2.593], "mean_distance_from_an_empty_site_of_Ga_to_its_neighbours_less_any_that_has_left_its_site_Å": [2.548, 2.561, 2.571]}, "barrier_eV": [1.499, 1.565, 1.548]}}, "run_times": ["r²SCAN relaxation and search for lower states of the perfect supercell, in the DFT code (256 atoms): 449 s on 32 vCPUs (AMD EPYC).", "r²SCAN relaxation and search for lower states, in the DFT code (255 atoms): 2,282 s on 32 vCPUs (AMD EPYC 9755).", "r²SCAN relaxations and searches for lower states under strain of the perfect supercell, in the DFT code, 7 runs (256 atoms): 1,124 to 3,471 s each on 32 vCPUs (AMD EPYC, AMD EPYC 9755, Intel Xeon, Intel Xeon 6975P-C).", "r²SCAN relaxations and searches for lower states under strain, in the DFT code, in which at least one calculation stopped for want of memory (255 atoms): 6,462 s on 32 vCPUs (Intel Xeon 6975P-C).", "r²SCAN relaxations and searches for lower states under strain, in the DFT code (255 atoms): 8,398 s on 32 vCPUs (AMD EPYC).", "r²SCAN saddle search and search for lower states, in the DFT code, in which at least one calculation stopped for want of memory: 2,710 s on 32 vCPUs (Intel Xeon 6975P-C).", "r²SCAN saddle search and search for lower states, in the DFT code (255 atoms): 7,325 s on 32 vCPUs (AMD EPYC).", "r²SCAN saddle searches and searches for lower states under strain, in the DFT code, in which at least one calculation stopped for want of memory (255 atoms): 7,407 s on 32 vCPUs (Intel Xeon 6975P-C).", "r²SCAN saddle searches and searches for lower states under strain, in the DFT code (255 atoms): 12,939 s on 32 vCPUs (AMD EPYC).", "HSE06 relaxation and search for lower states of the perfect supercell, in the DFT code (256 atoms): 101 s on one H100.", "HSE06 relaxation and search for lower states, in the DFT code (255 atoms): 320 s on one H100.", "HSE06 saddle search and search for lower states, in the DFT code (255 atoms): 2,095 s on one H100.", "PBEsol relaxation and search for lower states of the perfect supercell, in the DFT code (256 atoms): 371 s on 32 vCPUs (AMD EPYC 9755).", "PBEsol relaxation and search for lower states, in the DFT code (255 atoms): 1,269 s on 32 vCPUs (AMD EPYC 9755).", "PBEsol saddle search and search for lower states, in the DFT code (255 atoms): 4,909 s on 32 vCPUs (Intel Xeon 6975P-C)."]}